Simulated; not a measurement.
{"formula": "CdAu2F8", "space_group": "P4/mcc", "property": "spin–orbit splittings at the band edges", "method": {"name": "r²SCAN with spin–orbit coupling", "program": "dft", "known_error": "In our tests on 11 semiconductors with no atom heavier than tellurium, r²SCAN's split-off energies were typically 5% under the measured ones (in Carrier and Wei, arXiv:cond-mat/0403409), while its gaps are usually too narrow, and its spin splittings have had only one test against measurement (Sakano et al., arXiv:1205.3005)."}, "notes": ["The bands, and so the gap, were made self-consistent with spin–orbit coupling, with no atom moved.", "The crystal has an inversion, which with time reversal keeps every level twofold, so no band's spins are split.", "The remaining notes are on the crystal's structure and ground state.", "In our tests on compounds of Rh, Ir, Pd, Pt or Au with oxygen or a halogen, the gap in r²SCAN was typically 30 to 50% narrower than HSE06's, which may itself be too wide.", "With spin–orbit coupling a gap in r²SCAN is usually too narrow, so it needn't be nearer the real one than the gap without."], "caution": "The crystal's structure or ground state is in some doubt; see the notes after the results.", "structure": {"cell": {"a": 5.755, "c": 10.317}, "sites": [["Cd", "2a", 0, 0, 0.25], ["Au", "4e", 0, 0.5, 0], ["F", "16n", 0.1468, 0.3073, 0.1302]], "relaxed_in": "r²SCAN", "starting_structure": "a measured one from the Crystallography Open Database"}, "values": {"r²SCAN_gap_without_the_coupling_eV": 2.35, "r²SCAN_gap_with_the_coupling_eV": 2.25, "valence_top_at": "M", "conduction_bottom_at": "M", "valence_spin_splitting_meV": 0, "valence_spin_splitting_coefficient_α_eV_Å": 0, "conduction_spin_splitting_meV": 0, "conduction_spin_splitting_coefficient_α_eV_Å": 0}, "ground_state": {"method": "r²SCAN", "program": "dft", "energy_above_hull_meV_per_atom": 0, "magnetic_order": "none"}, "notes_on_the_results": {"notes": ["Without the coupling, neither edge is a threefold level that lies clear of the other bands, so no split-off energy is given.", "The remaining notes are on the crystal's structure and ground state.", "Learned potentials relaxed some other structures of this formula and put them higher, and DFT didn't calculate them, so one may still be lower."]}, "run_times": {"this_property": ["r²SCAN+SOC single point with band energies (22 atoms, 36 k-points, with a search for the band edges over many further k-points): 16 s on 16 vCPUs (AMD EPYC)."]}}